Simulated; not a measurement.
{"formula": "Y6TeO12", "space_group": "R-3", "property": "band gap under pressure", "method": {"name": "r²SCAN, from cells of slightly less and more volume with the shape and atoms relaxed, at 0 K", "program": "dft", "known_error": "In our tests of r²SCAN on nine mostly stiff crystals without moments, the gap's dE/d ln V was on average 1.0 eV from the measured one and its dE/dP 7 meV per GPa, though a soft crystal's error per GPa can be many times that."}, "notes": ["The slopes leave out spin–orbit coupling, which can change them.", "The remaining notes are on the crystal's structure and ground state.", "The gap in r²SCAN is typically 20 to 30% too narrow, by our tests."], "values": {"gap_slope_with_pressure_meV_per_GPa": 19.3, "gap_slope_with_log_volume_eV": -2.97, "least_direct_gap_slope_with_log_volume_eV": -3.29, "hydrostatic_bulk_modulus_GPa": 154}, "structure": {"cell": {"a": 9.784, "c": 9.334}, "sites": [["Y", "18f", 0.0415, 0.2532, 0.6441], ["Te", "3a", 0, 0, 0], ["O", "18f", 0.0318, 0.2241, 0.4011], ["O", "18f", 0.0408, 0.1849, 0.8888]], "relaxed_in": "r²SCAN", "starting_structure": "a calculated one from the Materials Project"}, "ground_state": {"method": "r²SCAN", "program": "dft", "energy_above_hull_meV_per_atom": 0, "band_gap_eV": 3.69, "band_gap_with_spin_orbit_eV": 3.7, "magnetic_order": "none"}, "notes_on_the_results": {"notes": ["With 2% less and more volume (steps of 0.02 in ln V), and the shape and atoms relaxed, the pressure changes by +3.22 and −2.95 GPa, which is a bulk modulus of 154 GPa. Each 1% of volume changes a by 0.33% and c by 0.34%.", "The r²SCAN gap changes by +62 meV when squeezed and by −57 meV when stretched, so dE/d ln V is −2.97 eV and dE/dP is 19.3 meV per GPa.", "The least direct gap changes by +68 meV when squeezed and by −63 meV when stretched, so its dE/d ln V is −3.29 eV and its dE/dP is 21.3 meV per GPa."]}, "run_times": {"this_property": ["r²SCAN relaxation in a fixed cell, 5 runs (19 atoms, 160 k-points): from 13 s (3 steps) to 40 s (6 steps) on 16 vCPUs, summing to 2.1 min.", "r²SCAN single point with band energies, 3 runs (19 atoms, 54 k-points, bands at 41 k-points): 8 to 11 s each on 16 vCPUs (AMD EPYC), summing to 28 s.", "Together these used 42 vCPU-minutes."]}}